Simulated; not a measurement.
{"formula": "TlAg2CdCl8", "space_group": "P2/m", "property": "magnetic ground state among collinear orders", "method": {"name": "r²SCAN+rVV10", "program": "dft", "known_error": "On insulators without a U in our tests, it told rightly whether a magnet has a net moment or is an antiferromagnet in 124 of 135, missed measured ordered moments by 0.4 μB on average, and gave an order to 9 of 22 that really have none. Its competing phases and elements may have used any of our builds. Put on one zero, their energies agreed within 0.13 meV per atom in nine of ten, but about one magnetic run in fifty ended in another state."}, "notes": ["The moments are spins alone, and a site's is that within a sphere whose radius is about 0.4 of its atom's shortest bond.", "A label such as Cl1 counts that element's sites, in the structure's order.", "The values with spin–orbit coupling rest on a further run, with no atom moved and the spins started along c. All the others leave it out."], "caution": "Some of these results are doubtful; see the notes after them.", "values": {"magnetic_order": "antiferromagnetic", "kind_of_order_is_decided_in_this_method": true, "net_moment_μB_per_formula_unit": 0.0, "site_moments_μB": {"Ag": [0.19, -0.19], "Cl1": [0.1, -0.1]}, "with_spin_orbit": {"sizes_of_spin_moments_μB": {"Ag": 0.19}}, "without_it_on_the_same_k_points": {"sizes_of_spin_moments_μB": {"Ag": 0.19}}, "list_of_orders": [{"order": "the ground state's order (spins opposed in all of the Ag–Ag pairs at 3.70 Å, all at 6.07 Å and all at 6.45 Å)", "energy_meV_per_magnetic_atom": -6.7}, {"order": "spins opposed in all of the Ag–Ag pairs at 3.70 Å, all at 6.07 Å and none at 6.45 Å", "energy_meV_per_magnetic_atom": -6.7}, {"order": "spins opposed in all of the Ag–Ag pairs at 3.70 Å, none at 6.07 Å and all at 6.45 Å", "energy_meV_per_magnetic_atom": -6.6}, {"order": "spins opposed in all of the Ag–Ag pairs at 3.70 Å, none at 6.07 Å and none at 6.45 Å", "energy_meV_per_magnetic_atom": -6.1}, {"order": "parallel spins", "energy_meV_per_magnetic_atom": 0}]}, "structure": {"cell": {"a": 6.074, "b": 7.645, "c": 6.457, "beta": 94.46}, "sites": [["Tl", "1a", 0, 0, 0], ["Ag", "2l", 0.5, 0.2555, 0.5], ["Cd", "1b", 0, 0.5, 0], ["Cl", "2m", 0.2675, 0, 0.3514], ["Cl", "2n", 0.2567, 0.5, 0.3498], ["Cl", "4o", 0.2337, 0.2469, 0.8526]], "relaxed_in": "r²SCAN+rVV10", "starting_structure": "a calculated one from the Alexandria database"}, "ground_state": {"method": "r²SCAN+rVV10", "program": "dft", "energy_above_hull_meV_per_atom": 21}, "notes_on_the_results": {"notes": ["By their coarse meshes of k-points, the list's energies can be several meV off.", "The crystal's strongest bonds, judged by their lengths, formed layers before its relaxation, and now form a three-dimensional network.", "Spins are opposed in all of the Ag–Ag pairs at 3.74 Å and in none at 3.91 Å. The spins form (1 1 −1) layers 2.0 Å apart, two up and two down.", "This is the lowest state found from 17 collinear starts. The list's distances and energies, per Ag, are from rougher runs with fewer k-points, on the structure relaxed from parallel spins. With the two compared states relaxed and with the full k-points, this state lies 7.7 meV per Ag below parallel spins. The list leaves out further states, from 0.0 up.", "In r²SCAN+rVV10, a gap as narrow as this crystal's is often half the real one, or less."]}}